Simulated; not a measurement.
{"formula": "YCoSi2", "space_group": "Cmcm", "property": "electric field gradients and quadrupole couplings", "method": {"name": "r²SCAN", "program": "dft", "known_error": "In our tests on 74 crystals, 83 quadrupole couplings of various elements lay typically 10% from the measured ones, and within 25% four times in five, though small ones can be far off."}, "notes": ["The gradients are for atoms at rest. Vzz is the tensor's principal value of largest size. A coupling is the size of eQVzz/h, for the isotope's tabulated quadrupole moment Q (Stone, IAEA, INDC(NDS)-0833, 2021). A site's number counts its element's sites in the structure's order."], "caution": "Some of these results are doubtful; see the notes after them.", "values": {"sites": {"Y": {"Vzz_1e21_V_per_m2": 3.75, "asymmetry": 0.23}, "Co": {"Vzz_1e21_V_per_m2": -0.73, "asymmetry": 0.43, "Vzz_axis": "along c", "isotope": "59Co", "quadrupole_coupling_size_MHz": 7.46, "highest_NQR_line_MHz": 1.57}, "Si1": {"Vzz_1e21_V_per_m2": 2.5, "asymmetry": 0.81}, "Si2": {"Vzz_1e21_V_per_m2": -2.14, "asymmetry": 0.44}}}, "structure": {"cell": {"a": 4.024, "b": 16.178, "c": 3.957}, "sites": [["Y", "4c", 0, 0.1085, 0.25], ["Co", "4c", 0, 0.3205, 0.25], ["Si", "4c", 0, 0.4567, 0.25], ["Si", "4c", 0, 0.7501, 0.25]], "relaxed_in": "r²SCAN", "starting_structure": "a calculated one from the Materials Project"}, "ground_state": {"method": "r²SCAN", "program": "dft", "energy_above_hull_meV_per_atom": 0, "magnetic_order": "none"}, "notes_on_the_results": {"notes": ["By Löwdin's projections, Co's d orbitals hold 8.09 electrons, and dxy + dx²−y² − (dxz + dyz)/2 − dz² is −0.02, with z along the axis of Vzz. These counts move charge from anions to cations, so they compare only between sites with like neighbours, and to about 0.03 electron. A positive imbalance makes Vzz more positive, but uneven p orbitals, which aren't counted, often outweigh it.", "At Y, Si1 and Si2, a coarser mesh of k-points may change the gradient by up to a quarter, or by 0.04 × 10²¹ V/m² where it is small.", "Where the asymmetry is near 1, Vzz's sign and axis say little."]}, "run_times": {"this_property": ["r²SCAN single point with electric field gradients, 2 runs (8 atoms): 7 s (1,440 k-points) and 14 s (3,000 k-points) on 16 vCPUs (AMD EPYC).", "r²SCAN single point (8 atoms, 672 k-points): 20 s on 4 vCPUs (AMD EPYC).", "Together these used 6.9 vCPU-minutes."]}}